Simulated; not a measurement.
{"title": "SiCl₃* + H* → SiCl₂* + HCl(g), at the two atoms of one dimer (Ge–SiCl₃ and Ge–H) on otherwise H-covered Ge(001)-2×1", "sort": "elimination from an adsorbed fragment", "process": "epitaxy on Ge from the vapour, or its doping, pretreatment or contamination", "equation": "SiCl₃* + H* → SiCl₂* + HCl(g)", "surface": "H-covered Ge(001)-2×1: rows of dimers, eight to a cell. Each dangling bond bears H, except at the reacting site. The site is the two atoms of one dimer (Ge and Ge), of which the first bears SiCl₃ and the second H. In the equation, * marks a group on the surface.", "series": [{"series": "elimination from an adsorbed fragment, as the reaction changes (crystal: Ge; face: (001)-2×1; cover of the other sites: H; site: the two atoms of one dimer)", "what_changes": "the reaction", "here": "SiCl₃* + H* → SiCl₂* + HCl(g), at the two atoms of one dimer (Ge–SiCl₃ and Ge–H)"}, {"series": "elimination from an adsorbed fragment, as the crystal changes (reaction: SiCl₃* + H* → SiCl₂* + HCl(g); face: (001)-2×1; cover of the other sites: H; site: the two atoms of one dimer)", "what_changes": "the crystal", "here": "Ge, at the two atoms of one dimer (Ge–SiCl₃ and Ge–H)"}, {"series": "elimination from an adsorbed fragment, as the face changes (reaction: SiCl₃* + H* → SiCl₂* + HCl(g); crystal: Ge; cover of the other sites: H)", "what_changes": "the face", "here": "(001)-2×1, at the two atoms of one dimer (Ge–SiCl₃ and Ge–H)"}, {"series": "elimination from an adsorbed fragment, as the site changes (reaction: SiCl₃* + H* → SiCl₂* + HCl(g); crystal: Ge; face: (001)-2×1; cover of the other sites: H)", "what_changes": "the site", "here": "at the two atoms of one dimer (Ge–SiCl₃ and Ge–H)"}], "method": {"slab": "The slab has 7 atomic layers, and was built at the bulk's r²SCAN+rVV10 lattice constants. Its lowest two layers are held, as is the underside's ending of H. The top's reconstruction and cover were chosen, and weren't tested against others. For this record DFT relaxed all but the 64 held atoms of the slab's 163 (Ge₁₁₂SiH₄₇Cl₃), in a periodic cell of 16.00 by 16.00 Å at 90° (2.56 nm²) that is 25 Å high.", "dft": "Plane-wave PAW DFT in our DFT code, with a cutoff of 510 eV (around which the plane waves fade out), the single k-point (0.25, 0.25), Gaussian smearing of 0.02 eV and a dipole correction. Each gas is one molecule in a box, at the same cutoff. Structures were converged on r²SCAN+rVV10's own forces, to 0.03 eV/Å unless a doubt says otherwise, by our optimiser, in which a learned potential only chooses the next point. Each energy is then a single point with a search for lower electronic states, magnetic ones included. The values in HSE06-D3(BJ), rev-vdW-DF2, RPBE and ωB97M-V are such single points on r²SCAN+rVV10's structures, and not those methods' own minima or saddles. RPBE has no dispersion term, so can put a state that dispersion binds, as it does a large adsorbed molecule, far too high.", "search": "Paths were searched with the potential PET-MAD (PET-MAD-S 1.6, learned from r²SCAN without spin), with D3(BJ) added. From 6 choices of reacting atoms it relaxed 99 poses with the bonds half made, tried to climb from 8 of them to saddles, and drove the bonds from 10 other starts, and found 16 paths, repeats included. The choices were of these sorts: the group's Cl leaves with the other site's H; the group's Cl leaves with the other site's H, and its Si atom bonds to that site. 3 of the lowest paths were then tried in DFT. The record gives one that runs downhill from the gas if there is one, and otherwise the lowest, preferring those without side reactions. Each saddle has a negative curvature in DFT, and was followed down on both sides. A lower path, or another reaction altogether, may exist.", "clusters": "A value “on a cluster” is the slab's in ωB97M-V, plus the named method's less ωB97M-V's on H9Cl3Ge4Si, which is cut from each structure around the reacting atoms, with H on its 8 cut bonds. A gas is its own cluster. Those runs are our DFT code's, all-electron and scalar-relativistic, with the functionals in x2c-TZVPPall with added diffuse functions, and with no counterpoise correction. CCSD(T) is on restricted Hartree–Fock orbitals, with a frozen core and frozen natural orbitals, in x2c-TZVPPall, and MP2 adds the step to x2c-QZVPPall with diffuse functions, without extrapolating. Whatever the cluster leaves out, such as most of a molecule's binding by dispersion, stays the hybrid's. As a test of the cut, the change from r²SCAN+rVV10 to ωB97M-V in the barrier differs by 0.10 eV between cluster and slab, or 4% of that value.", "zero_point_terms": "They are harmonic, from the vibrations of 9 atoms at and around the reacting bonds, with all the others held. Each is for r²SCAN+rVV10's own states, and needn't suit a method whose value is between others.", "warnings": "The optimiser's points go through the program's interface for dynamics, which can warn of a trajectory's energy whenever the search jumps to an unrelated structure. A real change of electronic state at a given structure shows against its single point, and is then listed as a doubt."}, "known_errors": ["This sort of step hasn't been checked against measurements. Where 17 of our saddles' energies from the gas were set against experiments, mostly for small molecules on silicon and metals, r²SCAN+rVV10 was off by 0.38 eV on average (70% of their mean size), and too low in 16. On the same structures the error was 0.30 eV (55%) in rev-vdW-DF2, 0.28 eV (51%) in RPBE.", "In 94 random steps of this kind, a second search with two to four times the tries found a path more than 0.1 eV lower, or one with no barrier, in 6, where barriers averaged 1.0 eV. Six slower ones hadn't ended, and neither search can find a mechanism that wasn't among its routes.", "On our structures, mostly of non-metals, VASP's single points repeated 133 of r²SCAN+rVV10's barriers to 0.008 eV on average (1% of their mean size), and 159 reaction energies to 0.012 eV (1%). A finer k-mesh moved such values by under 0.01 eV on average (under 1%), and by 0.17 eV at most.", "Energies are electronic ones, extrapolated to no smearing, with no zero-point, thermal or entropy terms and no spin–orbit coupling. They hold for this slab and coverage, and the slab's size wasn't varied for this case."], "reacting_bonds": {"site_and_mechanism": "the group's Cl leaves with the other site's H, and its Si atom bonds to that site", "bonds_to_form": ["Cl161–H159", "Si160–Ge12"], "bonds_to_break": ["Si160–Cl161", "Ge12–H159"]}, "outcome": "One saddle was found on the path.", "values": [{"quantity": "barrier", "definition": "The energy of the saddle less that of the surface before the step.", "eV": {"r²SCAN+rVV10": 2.8, "CCSD(T) on a cluster": 3.12, "HSE06-D3(BJ)": 2.78, "rev-vdW-DF2": 2.4, "RPBE": 2.25, "ωB97M-V": 3.12}, "agreement": "The slab's 4 methods with dispersion span 0.72 eV, or 26% of r²SCAN+rVV10's value.", "zero_point_term_to_add_eV": {"r²SCAN+rVV10": -0.06}}, {"quantity": "reverse barrier", "definition": "The energy of the saddle less that of the path's end.", "eV": {"r²SCAN+rVV10": 0.94, "CCSD(T) on a cluster": 1.17, "HSE06-D3(BJ)": 0.91, "rev-vdW-DF2": 0.7, "RPBE": 0.57, "ωB97M-V": 1.03}, "agreement": "The slab's 4 methods with dispersion span 0.33 eV, or 35% of r²SCAN+rVV10's value.", "zero_point_term_to_add_eV": {"r²SCAN+rVV10": -0.03}}, {"quantity": "reaction energy", "definition": "The energy of the products apart less that of the surface before the step. It's negative where the step releases energy. The surface after was relaxed from this path's end, and may not be in its lowest form.", "eV": {"r²SCAN+rVV10": 2.13, "CCSD(T) on a cluster": 2.21, "HSE06-D3(BJ)": 2.17, "rev-vdW-DF2": 1.94, "RPBE": 1.56, "ωB97M-V": 2.36}, "agreement": "The slab's 4 methods with dispersion agree on the sign, and span 0.42 eV, or 20% of r²SCAN+rVV10's value. RPBE, without dispersion, has the same sign as r²SCAN+rVV10.", "zero_point_term_to_add_eV": {"r²SCAN+rVV10": -0.06}}, {"quantity": "reaction energy before anything leaves", "definition": "The energy of the path's end less that of the surface before the step.", "eV": {"r²SCAN+rVV10": 1.86, "CCSD(T) on a cluster": 1.95, "HSE06-D3(BJ)": 1.86, "rev-vdW-DF2": 1.7, "RPBE": 1.68, "ωB97M-V": 2.09}, "agreement": "The slab's 4 methods with dispersion agree on the sign, and span 0.39 eV, or 21% of r²SCAN+rVV10's value. RPBE, without dispersion, has the same sign as r²SCAN+rVV10.", "zero_point_term_to_add_eV": {"r²SCAN+rVV10": -0.03}}, {"quantity": "desorption energy of what leaves", "definition": "The energy of the products apart less that of the path's end. It includes the surface's relaxation afterwards, and no barrier to it was searched for.", "eV": {"r²SCAN+rVV10": 0.27, "CCSD(T) on a cluster": 0.26, "HSE06-D3(BJ)": 0.31, "rev-vdW-DF2": 0.24, "RPBE": -0.12, "ωB97M-V": 0.27}, "agreement": "The slab's 4 methods with dispersion agree on the sign, and span 0.07 eV, or 26% of r²SCAN+rVV10's value. RPBE, without dispersion, has the opposite sign to r²SCAN+rVV10.", "zero_point_term_to_add_eV": {"r²SCAN+rVV10": -0.02}}], "rate_constants": {"about": "log₁₀ of rates in s⁻¹ over one saddle at one site, by harmonic transition-state theory. Each takes its method's energies, and r²SCAN+rVV10's quantum vibrations of the atoms that the zero-point terms cover, with those under 50 cm⁻¹ raised to that. The spread is that of the methods with dispersion. It isn't the whole error, since tunnelling, other paths, anharmonic motion and the other atoms' entropy are left out. None is given where a barrier is too low for the theory, or from a molecule that the method binds by under 3kT. They haven't been checked against measurements, and aren't rates of growth or etching.", "tables": [{"of": "From the surface before the step over the saddle.", "rates": [{"celsius": 300, "log10_per_second": {"r²SCAN+rVV10": -10.2, "CCSD(T) on a cluster": -13.1, "HSE06-D3(BJ)": -10.0, "rev-vdW-DF2": -6.7, "RPBE": -5.4, "ωB97M-V": -13.0}, "spread_in_decades": 6.4}, {"celsius": 400, "log10_per_second": {"r²SCAN+rVV10": -6.6, "CCSD(T) on a cluster": -9.0, "HSE06-D3(BJ)": -6.4, "rev-vdW-DF2": -3.6, "RPBE": -2.5, "ωB97M-V": -9.0}, "spread_in_decades": 5.4}, {"celsius": 500, "log10_per_second": {"r²SCAN+rVV10": -3.9, "CCSD(T) on a cluster": -6.0, "HSE06-D3(BJ)": -3.7, "rev-vdW-DF2": -1.3, "RPBE": -0.3, "ωB97M-V": -6.0}, "spread_in_decades": 4.7}]}, {"of": "Backwards from the path's end over the saddle. The molecule can desorb instead, so this doesn't rank gases by how readily they react.", "rates": [{"celsius": 300, "log10_per_second": {"r²SCAN+rVV10": 4.1, "CCSD(T) on a cluster": 2.1, "HSE06-D3(BJ)": 4.3, "rev-vdW-DF2": 6.2, "RPBE": null, "ωB97M-V": 3.3}, "spread_in_decades": 4.1}, {"celsius": 400, "log10_per_second": {"r²SCAN+rVV10": 5.3, "CCSD(T) on a cluster": 3.6, "HSE06-D3(BJ)": 5.5, "rev-vdW-DF2": 7.1, "RPBE": null, "ωB97M-V": 4.6}, "spread_in_decades": 3.5}, {"celsius": 500, "log10_per_second": {"r²SCAN+rVV10": 6.2, "CCSD(T) on a cluster": 4.7, "HSE06-D3(BJ)": 6.3, "rev-vdW-DF2": 7.7, "RPBE": null, "ωB97M-V": 5.6}, "spread_in_decades": 3.0}]}]}, "states": {"about": "All of these are r²SCAN+rVV10's, unless a key names another method. An atom's number is its place in the cell, and a bonded neighbour is any atom within about 1.3 times the sum of the covalent radii, which at a saddle can be a mere contact. Energies count from the surface before the step, with any arriving gas far away. An imaginary wavenumber is from DFT's curvature along a direction that the optimiser's model gave, so its size is a lower limit. Stiff vibrations are the harmonic ones above 1300 cm⁻¹, of the atoms around the reacting bonds alone. Bader's charges are left out where their basins were doubtful, and on a slab with covalent bonds between like atoms, where their signs can mislead. Löwdin's are on another scale, and are too positive by the electrons that their orbitals miss, as their mean shows. A slab's gap and edges are those of the whole thin slab at its k-points, surface states and underside included, so they aren't the material's own. Those points omit Γ, so they can overstate even the slab's gap, and serve only to compare states. Where a molecule has no bound empty level, its LUMO is a state of its box. The dipole is the whole cell's, and is positive where its positive end is on top.", "in_order": [{"state": "the surface before the step", "is": "a minimum", "energy_eV": 0.0, "lengths_Å": {"Cl161–H159": 5.65, "Si160–Ge12": 4.17, "Si160–Cl161": 2.06, "Ge12–H159": 1.54}, "stiff_vibrations_per_cm": [2059], "bonded_neighbours_Å": {"Ge12": "H159 1.54, Ge28 2.45, Ge24 2.45, Ge11 2.50", "H159": "Ge12 1.54", "Si160": "Cl162 2.05, Cl161 2.06, Cl163 2.06, Ge11 2.37", "Cl161": "Si160 2.06"}, "loewdin_charges_e": {"Ge12": 0.11, "H159": -0.01, "Si160": 0.93, "Cl161": -0.22, "mean of all atoms": 0.03}, "gap_eV": {"r²SCAN+rVV10": 1.77, "HSE06-D3(BJ)": 2.16}, "band_edges_from_the_vacuum_eV": {"r²SCAN+rVV10": {"highest_filled": -5.25, "lowest_empty": -3.48}, "HSE06-D3(BJ)": {"highest_filled": -5.43, "lowest_empty": -3.27}}, "dipole_e_Å": 0.0}, {"state": "the path's start", "is": "a minimum", "energy_eV": 0.01, "lengths_Å": {"Cl161–H159": 3.33, "Si160–Ge12": 3.91, "Si160–Cl161": 2.05, "Ge12–H159": 1.54}}, {"state": "the saddle", "is": "a saddle", "energy_eV": 2.8, "lengths_Å": {"Cl161–H159": 1.35, "Si160–Ge12": 3.27, "Si160–Cl161": 3.35, "Ge12–H159": 2.17}, "angles_deg": {"Si160–Cl161–H159": 64, "Ge12–H159–Cl161": 164, "Cl161–Si160–Ge12": 64, "H159–Ge12–Si160": 64}, "imaginary_wavenumber_per_cm": 69, "stiff_vibrations_per_cm": [1936], "bonded_neighbours_Å": {"Ge12": "Ge24 2.50, Ge28 2.50, Ge11 2.58", "H159": "Cl161 1.35", "Si160": "Cl163 2.03, Cl162 2.03, Ge11 2.33", "Cl161": "H159 1.35"}, "loewdin_charges_e": {"Ge12": -0.15, "H159": 0.19, "Si160": 0.82, "Cl161": -0.25, "mean of all atoms": 0.03}, "gap_eV": {"r²SCAN+rVV10": 1.26, "HSE06-D3(BJ)": 1.61}, "dipole_e_Å": 0.01}, {"state": "the path's end", "is": "a minimum", "energy_eV": 1.86, "lengths_Å": {"Cl161–H159": 1.3, "Si160–Ge12": 2.36, "Si160–Cl161": 4.27, "Ge12–H159": 2.59}, "stiff_vibrations_per_cm": [2633], "bonded_neighbours_Å": {"Ge12": "Si160 2.36, Ge24 2.44, Ge28 2.44, Ge11 2.64", "H159": "Cl161 1.30", "Si160": "Cl163 2.05, Cl162 2.05, Ge11 2.34, Ge12 2.36", "Cl161": "H159 1.30"}, "loewdin_charges_e": {"Ge12": -0.14, "H159": 0.23, "Si160": 0.73, "Cl161": -0.2, "mean of all atoms": 0.03}, "gap_eV": {"r²SCAN+rVV10": 1.78, "HSE06-D3(BJ)": 2.17}, "dipole_e_Å": -0.08}, {"state": "the surface after the step", "is": "a minimum", "lengths_Å": {"Si160–Ge12": 2.35}, "bonded_neighbours_Å": {"Ge12": "Si160 2.35, Ge24 2.44, Ge28 2.44, Ge11 2.63", "Si160": "Cl163 2.06, Cl162 2.06, Ge11 2.35, Ge12 2.35"}, "loewdin_charges_e": {"Ge12": -0.09, "Si160": 0.74, "mean of all atoms": 0.03}, "gap_eV": {"r²SCAN+rVV10": 1.77, "HSE06-D3(BJ)": 2.15}, "band_edges_from_the_vacuum_eV": {"r²SCAN+rVV10": {"highest_filled": -5.27, "lowest_empty": -3.49}, "HSE06-D3(BJ)": {"highest_filled": -5.44, "lowest_empty": -3.29}}, "dipole_e_Å": 0.0}, {"state": "the leaving gas", "is": "a molecule of HCl", "lengths_Å": {"Cl161–H159": 1.28}, "stiff_vibrations_per_cm": [2973], "bonded_neighbours_Å": {"H159": "Cl161 1.28", "Cl161": "H159 1.28"}, "loewdin_charges_e": {"H159": 0.28, "Cl161": -0.19, "mean of all atoms": 0.05}, "homo_lumo_gap_eV": {"r²SCAN+rVV10": 7.78, "HSE06-D3(BJ)": 8.29}}]}, "structures": {"about": "Positions in Å of the reacting groups and the atoms that hold them, with the vacuum along +z. The slab is periodic in its plane, so two bonded atoms may be printed a cell apart. The minima and saddles are r²SCAN+rVV10's.", "the path's start": "Ge11 8.79 8.01 15.29; Ge12 11.28 8.00 15.31; Ge24 11.89 5.99 14.06; Ge28 11.89 10.01 14.07; H159 11.80 7.99 16.76; Si160 8.07 8.33 17.52; Cl161 9.42 9.53 18.51; Cl162 6.26 9.29 17.57; Cl163 7.89 6.59 18.59", "the saddle": "Ge11 8.89 8.01 15.10; Ge12 11.42 7.99 15.62; Ge24 11.88 6.06 14.11; Ge28 11.87 9.93 14.11; H159 11.63 8.66 17.68; Si160 8.70 7.98 17.42; Cl161 11.43 9.25 18.88; Cl162 7.80 9.38 18.59; Cl163 9.12 6.34 18.53", "the path's end": "Ge11 8.67 8.00 15.27; Ge12 11.30 8.00 15.25; Ge24 11.90 5.95 14.07; Ge28 11.89 10.06 14.07; H159 12.88 9.06 17.01; Si160 9.98 8.01 17.21; Cl161 13.86 9.77 17.49; Cl162 10.01 9.70 18.38; Cl163 10.01 6.34 18.40"}, "run_times": ["relaxations with the learned potential PET-MAD and D3(BJ) (163 atoms): 35 s on 8 vCPUs (Intel Xeon).", "search for the step's paths with the learned potential PET-MAD and D3(BJ) (163 atoms): 2,937 s on 16 vCPUs (AMD EPYC).", "r²SCAN+rVV10 relaxation in our DFT code, with the learned potential PET-MAD choosing the steps, 2 runs (161 to 163 atoms): 127 to 368 s each on 16 vCPUs (Intel Xeon).", "r²SCAN+rVV10 single point in our DFT code, with a search for lower electronic states, 7 runs (161 to 163 atoms): 272 to 2,782 s each on 16 vCPUs (AMD EPYC, Intel Xeon, Intel Xeon 6975P-C, Intel Xeon Platinum 8488C).", "r²SCAN+rVV10 search for saddles and their ends in our DFT code, with the learned potential PET-MAD choosing the steps (163 atoms): 12,649 s on 16 vCPUs (AMD EPYC).", "r²SCAN+rVV10 relaxation of a molecule in our DFT code, with the learned potential PET-MAD choosing the steps (2 atoms): 10 s on 8 vCPUs (AMD EPYC).", "r²SCAN+rVV10 single point of a molecule in our DFT code, with a search for lower electronic states (2 atoms): 12 s on 8 vCPUs (AMD EPYC).", "rev-vdW-DF2 single point of a molecule in our DFT code, with a search for lower electronic states (2 atoms): 12 s on 8 vCPUs (AMD EPYC).", "RPBE single point of a molecule in our DFT code, with a search for lower electronic states (2 atoms): 7 s on 8 vCPUs (AMD EPYC).", "HSE06-D3(BJ) single point of a molecule in our DFT code, with a search for lower electronic states (2 atoms): 42 s on 8 vCPUs (Intel Xeon).", "ωB97M-V single point of a molecule in our DFT code, with a search for lower electronic states (2 atoms): 30 s on 8 vCPUs (AMD EPYC).", "rev-vdW-DF2 single point in our DFT code, with a search for lower electronic states (163 atoms): 204 s on 16 vCPUs (AMD EPYC).", "RPBE single point in our DFT code, with a search for lower electronic states (163 atoms): 178 s on 16 vCPUs (AMD EPYC).", "HSE06-D3(BJ) single point in our DFT code, with a search for lower electronic states (163 atoms): 40 s on one H100.", "ωB97M-V single point in our DFT code, with a search for lower electronic states (163 atoms): 117 s on one H100.", "rev-vdW-DF2 single points on 3 structures in our DFT code, with a search for lower electronic states (163 atoms): 1,317 s on 16 vCPUs (Intel Xeon).", "RPBE single points on 3 structures in our DFT code, with a search for lower electronic states (163 atoms): 1,701 s on 16 vCPUs (Intel Xeon).", "HSE06-D3(BJ) single points on 3 structures in our DFT code, with a search for lower electronic states (163 atoms): 114 s on one H100.", "ωB97M-V single points on 3 structures in our DFT code, with a search for lower electronic states (163 atoms): 370 s on one H100.", "r²SCAN+rVV10 force constants by finite differences in our DFT code, 4 runs (161 to 163 atoms): 1,204 to 4,969 s each on 16 vCPUs (AMD EPYC, Intel Xeon).", "r²SCAN+rVV10 force constants by finite differences in our DFT code (2 atoms): 28 s on 8 vCPUs (AMD EPYC).", "single points of a molecule or a capped cluster in HSE06-D3(BJ), ωB97M-V, r²SCAN+rVV10, in a triple-zeta basis, in our DFT code, 5 runs (2 to 17 atoms): 3 to 49 s each on 8 vCPUs (AMD EPYC 9755).", "CCSD(T) of a molecule or a capped cluster in a triple-zeta basis, with MP2 in a quadruple-zeta one, in our DFT code, 4 runs (15 to 17 atoms): 44 to 371 s each on 32 vCPUs (AMD EPYC, Intel Xeon).", "CCSD(T) of a molecule or a capped cluster in a triple-zeta basis, with MP2 in a quadruple-zeta one, in our DFT code (2 atoms): 4 s on 8 vCPUs (AMD EPYC 9755)."]}